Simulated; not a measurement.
{"formula": "BaSrZnP2", "space_group": "Cmc2_1", "property": "shifts of the vibrations at Γ with pressure", "method": {"name": "harmonic modes at Γ, from force constants by displacements in r²SCAN+rVV10, in cells with 2% less and more volume, with the shape and atoms relaxed", "program": "The DFT code, with our own scripts for the modes and their slopes", "known_error": "In our tests on 14 insulators without moments, half of 62 measured slopes, all under 10 cm⁻¹ per GPa, were met within 0.4, and nine in ten within 1.1."}, "notes": ["A Grüneisen parameter is −d ln ν/d ln V, and a slope is that times the frequency over the bulk modulus, both at zero pressure and 0 K.", "In our tests, two codes' Grüneisen parameters differed by up to 0.15 for lines above 170 cm⁻¹, and mostly by up to 0.4 for those from 90 to 150, and none under 90 was compared. For a line near 90 cm⁻¹ that pressure softens fast, they were −5.9 and −4.4.", "Polar modes are taken at their transverse frequencies."], "caution": "The crystal's structure or ground state is in some doubt; see the notes after the results.", "structure": {"cell": {"a": 4.283, "b": 16.691, "c": 7.419}, "sites": [["Ba", "4a", 0, 0.2057, 0], ["Sr", "4a", 0, 0.0317, 0.3166], ["Zn", "4a", 0, 0.4109, 0.167], ["P", "4a", 0, 0.1582, 0.594], ["P", "4a", 0, 0.4436, 0.5218]], "relaxed_in": "r²SCAN+rVV10", "starting_structure": "a calculated one, made by putting other elements into a structure from the Materials Project or the Crystallography Open Database and relaxing it with the learned potential PET-OMat"}, "values": {"highest_mode_slope_cm-1_per_GPa": 5.8, "highest_mode_gruneisen_parameter": 0.99, "least_gruneisen_parameter_of_modes_from_50_cm-1": 0.4, "modes": [{"frequency_cm-1": 65, "symmetry": "A2", "allowed_in": "Raman", "gruneisen_parameter": 1.5, "slope_cm-1_per_GPa": 2.1, "kinetic_energy_and_motion": "Ba 94%"}, {"frequency_cm-1": 68, "symmetry": "A1", "allowed_in": "Raman and infrared", "gruneisen_parameter": 3.6, "slope_cm-1_per_GPa": 5.1, "kinetic_energy_and_motion": "Ba 52%, Zn 42%"}, {"frequency_cm-1": 74, "symmetry": "B2", "allowed_in": "Raman and infrared", "gruneisen_parameter": 1.5, "slope_cm-1_per_GPa": 2.3, "kinetic_energy_and_motion": "Zn 57%, Ba 27%"}, {"frequency_cm-1": 76, "symmetry": "B1", "allowed_in": "Raman and infrared", "gruneisen_parameter": 1.9, "slope_cm-1_per_GPa": 3.0, "kinetic_energy_and_motion": "Ba 57%, Sr 29%"}, {"frequency_cm-1": 82, "symmetry": "A1", "allowed_in": "Raman and infrared", "gruneisen_parameter": 1.9, "slope_cm-1_per_GPa": 3.2, "kinetic_energy_and_motion": "Zn 41%, Ba 41%"}, {"frequency_cm-1": 93, "symmetry": "A1", "allowed_in": "Raman and infrared", "gruneisen_parameter": 1.3, "slope_cm-1_per_GPa": 2.6, "kinetic_energy_and_motion": "Sr 46%, Ba 42%"}, {"frequency_cm-1": 98, "symmetry": "B2", "allowed_in": "Raman and infrared", "gruneisen_parameter": 2.3, "slope_cm-1_per_GPa": 4.7, "kinetic_energy_and_motion": "Ba 63%, Zn 35%"}, {"frequency_cm-1": 101, "symmetry": "A1", "allowed_in": "Raman and infrared", "gruneisen_parameter": 0.4, "slope_cm-1_per_GPa": 0.8, "kinetic_energy_and_motion": "Sr 59%, Zn 31%"}, {"frequency_cm-1": 108, "symmetry": "A2", "allowed_in": "Raman", "gruneisen_parameter": 1.3, "slope_cm-1_per_GPa": 3.0, "kinetic_energy_and_motion": "Zn 50%, Sr 40%"}, {"frequency_cm-1": 129, "symmetry": "B2", "allowed_in": "Raman and infrared", "gruneisen_parameter": 1.6, "slope_cm-1_per_GPa": 4.2, "kinetic_energy_and_motion": "Ba 60%, Sr 24%"}, {"frequency_cm-1": 134, "symmetry": "A2", "allowed_in": "Raman", "gruneisen_parameter": 1.3, "slope_cm-1_per_GPa": 3.7, "kinetic_energy_and_motion": "Sr 58%, Zn 30%"}, {"frequency_cm-1": 138, "symmetry": "B1", "allowed_in": "Raman and infrared", "gruneisen_parameter": 0.8, "slope_cm-1_per_GPa": 2.4, "kinetic_energy_and_motion": "Zn 53%, Sr 29%, P 16%"}, {"frequency_cm-1": 138, "symmetry": "B2", "allowed_in": "Raman and infrared", "gruneisen_parameter": 1.1, "slope_cm-1_per_GPa": 3.2, "kinetic_energy_and_motion": "Zn 47%, Sr 39%"}, {"frequency_cm-1": 145, "symmetry": "A1", "allowed_in": "Raman and infrared", "gruneisen_parameter": 1.6, "slope_cm-1_per_GPa": 4.8, "kinetic_energy_and_motion": "Zn 48%, Sr 21%, Ba 17%"}, {"frequency_cm-1": 172, "symmetry": "B2", "allowed_in": "Raman and infrared", "gruneisen_parameter": 1.07, "slope_cm-1_per_GPa": 3.9, "kinetic_energy_and_motion": "Sr 75%"}, {"frequency_cm-1": 196, "symmetry": "B2", "allowed_in": "Raman and infrared", "gruneisen_parameter": 1.55, "slope_cm-1_per_GPa": 6.4, "kinetic_energy_and_motion": "P 63%, Zn 24%; stretches Zn–P"}, {"frequency_cm-1": 201, "symmetry": "A1", "allowed_in": "Raman and infrared", "gruneisen_parameter": 2.54, "slope_cm-1_per_GPa": 10.8, "kinetic_energy_and_motion": "P 77%, Sr 18%; stretches Zn–P"}, {"frequency_cm-1": 214, "symmetry": "A1", "allowed_in": "Raman and infrared", "gruneisen_parameter": 1.18, "slope_cm-1_per_GPa": 5.3, "kinetic_energy_and_motion": "P 81%"}, {"frequency_cm-1": 225, "symmetry": "A2", "allowed_in": "Raman", "gruneisen_parameter": 1.43, "slope_cm-1_per_GPa": 6.8, "kinetic_energy_and_motion": "P 98%"}, {"frequency_cm-1": 228, "symmetry": "B1", "allowed_in": "Raman and infrared", "gruneisen_parameter": 1.55, "slope_cm-1_per_GPa": 7.4, "kinetic_energy_and_motion": "P 80%"}, {"frequency_cm-1": 231, "symmetry": "A1", "allowed_in": "Raman and infrared", "gruneisen_parameter": 1.24, "slope_cm-1_per_GPa": 6.0, "kinetic_energy_and_motion": "P 89%"}, {"frequency_cm-1": 236, "symmetry": "A2", "allowed_in": "Raman", "gruneisen_parameter": 1.5, "slope_cm-1_per_GPa": 7.5, "kinetic_energy_and_motion": "P 80%, Zn 19%; stretches Zn–P"}, {"frequency_cm-1": 240, "symmetry": "B1", "allowed_in": "Raman and infrared", "gruneisen_parameter": 1.48, "slope_cm-1_per_GPa": 7.5, "kinetic_energy_and_motion": "P 82%; stretches Zn–P"}, {"frequency_cm-1": 245, "symmetry": "B2", "allowed_in": "Raman and infrared", "gruneisen_parameter": 0.92, "slope_cm-1_per_GPa": 4.8, "kinetic_energy_and_motion": "P 86%"}, {"frequency_cm-1": 257, "symmetry": "B2", "allowed_in": "Raman and infrared", "gruneisen_parameter": 1.49, "slope_cm-1_per_GPa": 8.1, "kinetic_energy_and_motion": "P 96%; stretches Zn–P"}, {"frequency_cm-1": 263, "symmetry": "B2", "allowed_in": "Raman and infrared", "gruneisen_parameter": 1.08, "slope_cm-1_per_GPa": 6.0, "kinetic_energy_and_motion": "P 94%"}, {"frequency_cm-1": 280, "symmetry": "A1", "allowed_in": "Raman and infrared", "gruneisen_parameter": 0.99, "slope_cm-1_per_GPa": 5.8, "kinetic_energy_and_motion": "P 91%"}], "bulk_modulus_GPa": 47, "percent_change_of_axes_for_1_percent_of_volume": {"a": 0.22, "b": 0.2, "c": 0.58}}, "ground_state": {"method": "r²SCAN+rVV10", "program": "dft", "energy_above_hull_meV_per_atom": 0, "magnetic_order": "none"}, "notes_on_the_results": {"notes": ["A separate calculation of its harmonic spectrum, by frozen waves, found no imaginary mode at its own wavevectors.", "The remaining notes are on the crystal's structure and ground state.", "At its size, the gap in r²SCAN+rVV10 is typically 20 to 40% too narrow, by our tests, and can be under half the real one."]}, "run_times": {"this_property": ["r²SCAN+rVV10 relaxation in a fixed cell, 8 runs (10 atoms, 160 k-points): from 15 s (3 steps) to 29 s (5 steps) on 16 vCPUs (AMD EPYC), summing to 2.9 min.", "r²SCAN+rVV10 finite-difference Γ-point phonons with their ground state, 3 runs (10 atoms, 120 k-points): 1.7 to 2.2 min each on 16 vCPUs (Intel Xeon), summing to 5.7 min.", "Together these used 2.3 vCPU-hours."]}}